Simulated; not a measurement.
{"material": "amorphous SiO₂/largely crystalline HfO₂ with an oxide layer of Lu", "family": "dipole layers between amorphous silica and largely crystalline hafnia", "design": {"dopant": "Lu", "codopant": null, "share": 50}, "added_cations_1e14_per_cm2": {"Lu": 7.26}, "method": "Learned potentials made this structure. NEP89 quenched the two films, and PET-MAD relaxed them, and then, with every mass set to 25 u, melted the middle of the stack at 5000 K, held it at 3200 K for 4.5 ps, cooled it to 1400 K in 9 ps and then to 100 K, and relaxed it. r²SCAN at 500 eV (PAW, Γ point, dipole correction) then relaxed it for up to 12 steps, towards 0.12 eV/Å. Atoms tagged 0 stayed where the potentials put them, and those tagged 2 moved as one body. The undoped stacks' and crystalline oxides' values were calculated beforehand in the DFT code, with the same PAW files. A threshold shift is the vacuum step of a blank, which is the same stack with a layer of HfO₂, less this stack's.", "check_against_measurements": "This method missed its check: for six elements, differences between mean shifts were 0.32 V off, where 0.25 was allowed and predicting no change gives 0.44. That supports a large change's direction, and not its size. The other quantities are unchecked. No measured shift was compared for Lu.", "limits": "There is no silicon channel, gate metal or fixed charge, and the layer was put at the interface by hand. The potentials have no explicit long-range electrostatics. PET-MAD's energies favour large dipoles more than r²SCAN's do, so it probably exaggerates differences between layers. The slab's free faces can set its gap. The melt's height is fixed by an assumed volume for each oxide, which the added thickness mostly repeats.", "note": "This is one small glass. Its step scatters from glass to glass by 0.6 to 1.2 V, depending on the layer, so only the mean of many is a prediction. A state's shares are as the DFT code divides it among the atoms, and another division would give other shares.", "zero_of_the_shifts": "The blank only adds HfO₂ to HfO₂, which should shift nothing, yet its vacuum step lies 0.26 ± 0.05 V from that of the stack with no layer, for an unknown cause. So the zero of these shifts is unsure by about that much, and those from the blank were mostly more negative than the measured ones. This layer's mean shift is negative from the blank and positive from the stack with no layer, so the calculation doesn't show which way it moves a threshold.", "threshold_shift_of_all_cells_V": {"mean": -0.252, "standard_error": 0.076, "cells": 128, "mean_from_the_stack_with_no_layer": 0.013}, "r2SCAN": {"vacuum_step_hafnia_less_silica_eV": -1.607, "slab_gap_eV": 3.944, "highest_filled_state_shares": {"O": 0.87, "Si": 0.02, "Hf": 0.01, "Lu": 0.1}, "lowest_empty_state_shares": {"O": 0.43, "Si": 0.0, "Hf": 0.57, "Lu": 0.0}, "threshold_shift_V": -0.068, "largest_force_left_eV_per_angstrom": 0.099, "dopants": {"Lu": {"effective_coordination_number": 5.36, "oxygen_bond_angstrom": 2.214, "share_of_its_oxygens_on_Si": 0.53, "share_of_its_oxygens_on_Hf": 0.57}}, "Si_O_Si_bridges": 39, "oxygens_on_one_Si": 18, "O_O_bonds": 0}, "structure_from_the_learned_potentials": {"cell_angstrom": [10.5, 10.5, 29.0], "elements": "O O O Si O O O Si Si Si O O O O Si O O O O O O O O O O Si Si O O O Si Si O Si O O Si O O O Si Si Si O Si O O Si O O O O O O O O Si O Si O O Si Si O Si O Si Si O Si O O O Hf O O Hf O O Hf O O O Hf O O Hf Hf Hf O O Hf Hf O O O Hf Hf O O O O O O O Hf O Hf Hf Hf O O O O O O O Hf O O Hf O O Hf O Hf O O O Hf Hf O Hf O O O O O O O O Hf Hf O O O Lu O Lu Lu Lu Lu Lu O Lu O O O O O O O O Lu", "tags": "10011101101011011000001010011010111000100000101001110010001011000011011122122111111212222111221121222212211112121222111122112111111121211222212111111111111111111111", "positions_angstrom": [[6.019, 8.475, 11.685], [8.244, 7.063, 5.101], [1.873, 1.411, 6.92], [0.935, 3.36, 12.144], [2.226, 2.824, 12.956], [2.502, 6.415, 10.073], [1.326, 9.439, 7.189], [7.192, 3.718, 10.503], [9.883, 2.906, 9.507], [7.905, 9.722, 8.396], [3.49, 7.634, 17.212], [9.821, 8.393, 6.379], [7.123, 3.891, 12.076], [10.18, 3.238, 13.14], [4.308, 3.884, 6.309], [2.738, 10.326, 12.126], [3.261, 8.358, 13.752], [9.495, 9.501, 8.726], [7.973, 9.884, 5.185], [5.726, 4.216, 5.586], [7.394, 2.097, 5.453], [3.8, 10.243, 7.414], [7.116, 0.414, 12.163], [7.485, 3.846, 7.502], [7.389, 5.159, 9.663], [7.238, 3.66, 5.89], [0.405, 1.994, 6.669], [0.558, 2.778, 10.635], [5.803, 3.096, 9.921], [1.698, 5.361, 7.656], [10.332, 7.132, 15.838], [2.68, 9.256, 8.037], [3.396, 3.979, 10.381], [1.595, 9.786, 11.139], [8.387, 2.613, 10.125], [7.784, 0.582, 7.515], [1.443, 4.853, 6.125], [3.001, 4.612, 5.615], [9.598, 10.007, 13.807], [8.394, 4.509, 5.111], [8.338, 4.94, 8.36], [3.43, 1.327, 7.31], [1.965, 6.646, 8.595], [0.536, 7.417, 8.652], [7.132, 9.551, 11.332], [4.382, 4.26, 7.913], [9.738, 4.451, 9.094], [0.031, 8.687, 7.782], [7.431, 8.528, 7.358], [2.207, 9.58, 9.646], [0.808, 8.504, 12.041], [1.111, 8.022, 15.428], [0.649, 3.451, 6.033], [0.347, 5.81, 5.322], [7.054, 9.813, 9.72], [4.195, 2.248, 6.222], [9.213, 5.822, 5.637], [9.158, 5.789, 7.264], [3.091, 10.016, 13.698], [9.852, 1.128, 5.789], [3.642, 5.815, 12.353], [9.911, 9.506, 12.288], [8.248, 0.815, 5.962], [3.086, 7.684, 7.976], [8.273, 8.459, 5.942], [10.147, 2.132, 8.065], [2.761, 5.247, 11.124], [4.375, 3.328, 9.255], [3.798, 1.894, 8.782], [6.767, 9.527, 18.461], [0.195, 0.143, 11.351], [0.172, 5.769, 16.65], [9.13, 0.982, 21.623], [5.207, 9.818, 22.324], [4.925, 6.442, 19.804], [3.933, 2.676, 23.522], [5.406, 6.139, 22.011], [10.255, 10.039, 19.549], [9.636, 7.815, 20.995], [1.819, 4.501, 16.702], [8.798, 2.102, 18.756], [5.832, 5.68, 17.274], [6.16, 8.172, 17.726], [2.826, 7.701, 23.268], [3.177, 9.298, 19.504], [1.038, 4.352, 21.829], [5.3, 2.606, 21.981], [7.76, 0.939, 23.16], [0.369, 6.348, 21.811], [2.147, 5.355, 14.89], [3.958, 2.682, 19.324], [3.835, 0.568, 18.943], [2.586, 4.354, 23.131], [3.387, 9.656, 23.717], [9.042, 3.89, 21.215], [7.202, 6.75, 21.045], [10.468, 2.55, 22.088], [0.194, 1.324, 18.622], [6.006, 8.087, 22.813], [6.855, 5.926, 23.509], [3.793, 4.259, 21.486], [6.321, 4.324, 21.604], [3.737, 3.375, 16.274], [8.72, 9.46, 23.122], [1.132, 8.296, 22.359], [2.212, 3.992, 19.896], [8.664, 2.404, 14.844], [9.739, 8.066, 18.788], [8.844, 4.121, 18.947], [7.981, 7.56, 22.683], [6.062, 2.383, 17.192], [9.129, 2.609, 23.641], [3.133, 4.976, 18.306], [1.455, 2.684, 23.694], [1.557, 6.11, 23.572], [1.11, 0.693, 22.153], [0.677, 3.845, 18.452], [6.79, 6.574, 19.041], [6.861, 4.422, 19.078], [9.254, 8.072, 16.669], [10.218, 9.789, 21.56], [3.86, 7.729, 21.61], [1.09, 2.283, 20.273], [5.028, 3.921, 17.953], [6.144, 10.496, 23.899], [4.976, 1.437, 15.6], [1.152, 7.999, 18.341], [9.984, 0.897, 16.666], [7.796, 8.66, 19.375], [3.088, 7.357, 19.28], [8.072, 1.886, 16.738], [5.7, 10.343, 19.324], [7.892, 4.252, 23.007], [1.962, 0.709, 18.018], [6.424, 0.877, 21.595], [1.75, 6.113, 20.268], [8.904, 6.207, 18.886], [6.654, 2.691, 23.49], [9.285, 5.985, 23.019], [3.81, 0.879, 21.646], [4.011, 5.967, 23.53], [5.137, 7.157, 16.186], [2.686, 1.075, 23.292], [9.861, 6.525, 14.381], [4.863, 5.926, 14.675], [1.306, 4.986, 11.852], [2.197, 9.367, 16.799], [1.96, 0.018, 14.773], [1.563, 6.916, 13.585], [0.275, 1.426, 14.62], [7.169, 2.138, 13.274], [5.078, 7.396, 13.098], [9.618, 4.346, 15.053], [5.347, 2.78, 14.14], [3.759, 4.157, 14.026], [6.277, 8.204, 14.85], [0.765, 3.156, 15.746], [8.562, 3.912, 16.929], [8.62, 8.841, 11.634], [4.466, 0.167, 14.131], [7.605, 10.337, 17.36], [6.859, 0.792, 15.221], [4.176, 0.13, 17.009], [7.918, 9.429, 15.326]]}, "structure_after_r2SCAN": {"cell_angstrom": [10.5, 10.5, 29.0], "elements": "O O O Si O O O Si Si Si O O O O Si O O O O O O O O O O Si Si O O O Si Si O Si O O Si O O O Si Si Si O Si O O Si O O O O O O O O Si O Si O O Si Si O Si O Si Si O Si O O O Hf O O Hf O O Hf O O O Hf O O Hf Hf Hf O O Hf Hf O O O Hf Hf O O O O O O O Hf O Hf Hf Hf O O O O O O O Hf O O Hf O O Hf O Hf O O O Hf Hf O Hf O O O O O O O O Hf Hf O O O Lu O Lu Lu Lu Lu Lu O Lu O O O O O O O O Lu", "tags": "10011101101011011000001010011010111000100000101001110010001011000011011122122111111212222111221121222212211112121222111122112111111121211222212111111111111111111111", "positions_angstrom": [[6.165, 8.152, 11.572], [8.244, 7.063, 5.101], [1.873, 1.411, 6.92], [1.025, 3.144, 12.052], [2.396, 2.646, 12.723], [2.467, 6.36, 10.077], [1.326, 9.439, 7.189], [7.216, 3.669, 10.509], [9.886, 2.88, 9.488], [7.905, 9.722, 8.396], [3.581, 7.136, 17.08], [9.821, 8.393, 6.379], [7.143, 3.739, 12.092], [10.313, 2.902, 13.072], [4.308, 3.884, 6.309], [2.878, 10.004, 12.106], [3.354, 8.015, 13.751], [9.495, 9.501, 8.726], [7.973, 9.884, 5.185], [5.726, 4.216, 5.586], [7.394, 2.097, 5.453], [3.8, 10.243, 7.414], [7.272, 0.064, 12.208], [7.485, 3.846, 7.502], [7.409, 5.125, 9.69], [7.238, 3.66, 5.89], [0.405, 1.994, 6.669], [0.598, 2.639, 10.541], [5.821, 3.076, 9.912], [1.698, 5.361, 7.656], [10.404, 6.715, 15.738], [2.68, 9.256, 8.037], [3.385, 3.923, 10.315], [1.671, 9.59, 11.149], [8.402, 2.568, 10.114], [7.784, 0.582, 7.515], [1.443, 4.853, 6.125], [3.001, 4.612, 5.615], [9.66, 9.549, 13.764], [8.394, 4.509, 5.111], [8.338, 4.94, 8.36], [3.43, 1.327, 7.31], [1.965, 6.646, 8.595], [0.536, 7.417, 8.652], [7.241, 9.278, 11.269], [4.382, 4.26, 7.913], [9.737, 4.434, 9.1], [0.031, 8.687, 7.782], [7.431, 8.528, 7.358], [2.22, 9.548, 9.633], [0.901, 8.236, 11.929], [1.164, 7.641, 15.352], [0.649, 3.451, 6.033], [0.347, 5.81, 5.322], [7.05, 9.756, 9.717], [4.195, 2.248, 6.222], [9.213, 5.822, 5.637], [9.158, 5.789, 7.264], [3.198, 9.662, 13.672], [9.852, 1.128, 5.789], [3.603, 5.656, 12.318], [9.993, 9.188, 12.221], [8.248, 0.815, 5.962], [3.086, 7.684, 7.976], [8.273, 8.459, 5.942], [10.147, 2.132, 8.065], [2.722, 5.142, 11.074], [4.403, 3.308, 9.232], [3.798, 1.894, 8.782], [6.856, 9.047, 18.344], [0.301, -0.037, 11.492], [0.267, 5.346, 16.538], [9.168, 0.463, 21.482], [5.245, 9.299, 22.183], [5.001, 5.919, 19.664], [3.971, 2.157, 23.381], [5.444, 5.62, 21.87], [10.319, 9.548, 19.414], [9.686, 7.307, 20.86], [1.924, 4.064, 16.573], [8.868, 1.635, 18.645], [5.911, 5.21, 17.128], [6.256, 7.701, 17.588], [2.864, 7.182, 23.127], [3.274, 8.782, 19.328], [1.076, 3.833, 21.688], [5.338, 2.086, 21.84], [7.798, 0.42, 23.019], [0.407, 5.829, 21.67], [2.302, 5.011, 14.827], [4.026, 2.198, 19.221], [3.915, 0.087, 18.839], [2.624, 3.836, 22.99], [3.425, 9.137, 23.576], [9.091, 3.386, 21.08], [7.251, 6.236, 20.909], [10.506, 2.031, 21.947], [0.253, 0.836, 18.489], [6.044, 7.568, 22.672], [6.893, 5.407, 23.368], [3.83, 3.74, 21.345], [6.359, 3.805, 21.464], [3.839, 2.96, 16.169], [8.758, 8.941, 22.981], [1.17, 7.777, 22.218], [2.258, 3.492, 19.769], [8.761, 2.012, 14.732], [9.819, 7.581, 18.658], [8.929, 3.648, 18.837], [8.019, 7.041, 22.542], [6.146, 1.956, 17.13], [9.167, 2.09, 23.5], [3.194, 4.523, 18.215], [1.493, 2.166, 23.553], [1.595, 5.591, 23.432], [1.148, 0.174, 22.012], [0.75, 3.354, 18.312], [6.874, 6.096, 18.908], [6.946, 3.965, 18.958], [9.305, 7.619, 16.569], [10.256, 9.27, 21.419], [3.898, 7.21, 21.469], [1.131, 1.782, 20.145], [5.111, 3.485, 17.884], [6.182, 9.977, 23.758], [5.055, 1.062, 15.533], [1.232, 7.506, 18.229], [10.05, 0.475, 16.53], [7.873, 8.168, 19.261], [3.151, 6.835, 19.146], [8.145, 1.456, 16.635], [5.766, 9.828, 19.216], [7.93, 3.733, 22.866], [2.031, 0.216, 17.931], [6.461, 0.358, 21.454], [1.804, 5.605, 20.154], [8.99, 5.721, 18.775], [6.692, 2.172, 23.349], [9.323, 5.466, 22.878], [3.848, 0.36, 21.505], [4.049, 5.448, 23.39], [5.234, 6.699, 16.061], [2.724, 0.556, 23.151], [9.95, 6.123, 14.277], [5.084, 5.521, 14.483], [1.282, 4.812, 11.807], [2.32, 8.898, 16.716], [2.05, -0.336, 14.714], [1.66, 6.567, 13.512], [0.305, 1.009, 14.507], [7.252, 1.864, 13.184], [5.197, 7.101, 13.003], [9.702, 3.958, 14.96], [5.421, 2.397, 14.051], [3.89, 3.823, 13.898], [6.351, 7.826, 14.756], [0.878, 2.742, 15.595], [8.648, 3.466, 16.827], [8.752, 8.582, 11.425], [4.589, -0.211, 14.065], [7.683, 9.892, 17.267], [6.942, 0.425, 15.14], [4.265, -0.302, 16.902], [7.978, 9.039, 15.215]]}, "run_times": ["melt and quench of 2 cells with the learned potential PET-MAD, 64 runs (164 atoms): 2,737 to 4,659 s each on 4 vCPUs (AMD EPYC, Intel Xeon).", "r²SCAN relaxation, 128 runs (164 atoms): 130 to 1,307 s each on 16 vCPUs (AMD EPYC, Intel Xeon).", "HSE06 single point, 4 runs (164 atoms): 473 to 563 s each on 16 vCPUs (AMD EPYC)."]}